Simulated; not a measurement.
{"formula": "Cs3(B12H12)Cl", "space_group": "R-3m", "property": "band gap", "method": {"name": "HSE06, without phonons or spin–orbit coupling, but for the values that name the coupling", "program": "dft"}, "notes": ["Coordinates of k are in the reciprocal axes of the conventional cell."], "values": {"band_gap_eV": 6.37, "gap_type": "indirect, but nearly direct", "valence_top_at": "zone-boundary point k = (0.5, 0, 0.5)", "conduction_bottom_at": "Γ", "least_direct_gap_eV": 6.38, "least_direct_gap_at": "Γ", "band_gap_with_spin_orbit_eV": 6.35}, "structure": {"cell": {"a": 10.387, "c": 11.784}, "sites": [["Cs", "9d", 0.5, 0, 0.5], ["B", "18h", 0.0569, 0.9431, 0.3862], ["B", "18h", 0.0922, 0.9078, 0.5271], ["H", "18h", 0.0976, 0.9024, 0.306], ["H", "18h", 0.1575, 0.8425, 0.5473], ["Cl", "3a", 0, 0, 0]], "relaxed_in": "r²SCAN", "starting_structure": "a calculated one from the Materials Project"}, "ground_state": {"method": "r²SCAN", "program": "dft", "energy_above_hull_meV_per_atom": 0, "band_gap_eV": 5.62, "magnetic_order": "none"}, "notes_on_the_results": {"notes": ["The gap with spin–orbit coupling is HSE06's, less the 0.02 eV that the coupling takes from the gap in r²SCAN on this structure."], "on_the_method": {"known_error": "In our tests on 19 halides to which it gave over 6 eV, HSE06 was 2 eV narrower than the measured gap on average."}}, "run_times": {"this_property": ["HSE06 single point with band energies (28 atoms, 3×3×3 k-mesh, bands at 4 k-points): 21 s on 16 vCPUs (AMD EPYC).", "r²SCAN+SOC single point with band energies (28 atoms, 32 k-points, with a search for the band edges over many further k-points): 10 s on 16 vCPUs (AMD EPYC).", "Together these used 8.3 vCPU-minutes.", "Of these, the runs added for a study of the band edges with spin–orbit coupling (methods run: r²SCAN+SOC) used 2.7 vCPU-minutes.", "A calculation may also rest on runs that weren't added for it."]}}